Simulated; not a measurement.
{"formula": "Ca3Au3Zn8", "space_group": "Immm", "property": "optical response and colour of a metal", "method": {"name": "r²SCAN", "program": "dft", "known_error": "In our tests on 21 metals, its reflectance near 633 nm missed the measured one by 4 percentage points in the median, but by 19 to 28 in copper, TiN and AuAl₂, and in an earlier test by 38 in VN."}, "notes": ["The spectrum is that of independent particles, without local fields or spin–orbit coupling. The free electrons' damping isn't calculated, but taken as 0.1 eV. The transitions between bands are smeared by 0.1 eV, and their lifetimes, which would smooth peaks and dips, are left out.", "A reflectance is a flat surface's at normal incidence, and the colour is that of its mirror reflection in daylight. They and ε are means over polarisations. The film is free-standing and has that mean ε, and the sunlight is AM1.5G. The sphere is far smaller than the wavelength, and a value for a range is a mean over photon energy.", "r²SCAN puts the filled d bands of Au too high, so any transitions from them begin too low, in a true metal by some tenths of an eV.", "The lowest plasmon is taken as the first energy at which ε₁ rises through zero with an ε₂ under 2, or under 5 if that zero is sharp. The strongest peak of energy loss can lie far higher. Over 8 eV ε₁ often grazes zero, so the plasmon can be many eV wide, and another zero could have counted. Its energy hasn't been tested against measurement."], "values": {"unscreened_plasma_energy_of_free_electrons_eV": 4.79, "least_unscreened_plasma_energy_over_polarisations_eV": 4.48, "polarisation_of_plasmon_and_onset": "along a", "lowest_plasmon_eV": 10.88, "interband_onset_eV": null, "reflectance_percent": {"450 nm": 63, "550 nm": 66, "633 nm": 70, "650 nm": 70}, "permittivity_at_633_nm": {"ε1": -13, "ε2": 16}, "interband_ε2": {"0.5 eV": 110, "0.75 eV": 59, "1 eV": 42, "1.25 eV": 31, "1.5 eV": 23, "2 eV": 15, "3 eV": 8.6, "5 eV": 4.7}, "plasmonic_quality_−ε1/ε2_at_633_nm": 0.84, "colour_CIELAB": {"L*": 85, "a*": 2, "b*": 2, "C*": 3}, "sunlight_absorbed_by_an_opaque_piece_percent": 28, "daylight_through_a_10_nm_film_percent": 28, "width_of_hyperbolic_range_eV": 0.0, "absorption_of_a_small_sphere_in_water_um2_per_um3": {"400 to 700 nm": 18, "700 to 1350 nm": 3.6}, "mean_interband_ε2_from_800_to_2500_nm": 47}, "structure": {"cell": {"a": 4.335, "b": 9.239, "c": 13.068}, "sites": [["Ca", "2a", 0, 0, 0], ["Ca", "4i", 0, 0, 0.3211], ["Au", "2d", 0.5, 0, 0.5], ["Au", "4h", 0, 0.2402, 0.5], ["Zn", "8l", 0, 0.2754, 0.1274], ["Zn", "8l", 0, 0.3588, 0.3177]], "relaxed_in": "r²SCAN", "starting_structure": "a calculated one from the Alexandria database"}, "ground_state": {"method": "r²SCAN", "program": "dft", "energy_above_hull_meV_per_atom": 55, "magnetic_order": "none"}, "notes_on_the_results": {"notes": ["The free electrons' plasma energy is 4.79 eV (5.1 along a, 4.5 along b and 4.7 along c). The plasmon is given for light polarised along a, where the crystal conducts best. With the transitions between bands, the lowest plasmon lies at 10.88 eV, where that polarisation's ε₁ rises through zero and ε₂, with the free electrons' part, is 1.0.", "For light polarised along a, the ε₂ of the transitions between bands is already over 1 at 0.3 eV, the lowest energy that is looked at, so no onset is given. A clear window, in which it stays under 1 just above the plasmon, is looked for only where the plasmon lies under 5 eV.", "At 633 nm, depending on the polarisation, it reflects 67% along a, 72% along b and 70% along c, a contrast of 6 points by the unrounded values.", "The absorption of a small sphere of it in water has no strong, clear peak between 0.5 and 5 eV, but rises to 92 μm² per μm³ by 5 eV. The sphere's plasmon needs ε₁ near −3.5 and a small ε₂."]}, "run_times": {"this_property": ["r²SCAN single point with independent-particle optics (14 atoms, 288 k-points, 144-point k-mesh for the optics, 186 bands, k·p interpolation between the k-points): 41 s on 16 vCPUs (AMD EPYC)."]}}